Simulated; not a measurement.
{"formula": "AgZnVO4", "space_group": "I-4", "property": "point defect", "of": {"defect": "Zn on V's site"}, "method": {"name": "r²SCAN supercell at one k-point, searched from several starting structures in PBEsol, corrected for its size, and set against HSE06's band edges", "program": "VASP 6.6.1, with our DFT code for the band edges and the permittivity, and pydefect 0.10.1 for the correction"}, "notes": ["Charges from +1 to −3 were calculated, in a supercell of 56 atoms whose images lie 10.2 Å apart. There, at one mean-value k-point, away from Γ, VASP relaxed 18 defect structures with PBEsol, and then, with r²SCAN, the best at each charge that the defect held. A relaxation stops, often at its first step in the second functional, once it is predicted to gain under 4 meV more in the first or 8 meV in the second, and that gain is counted. One that runs out of steps may have up to 50 meV left. The size correction (after Kumagai and Oba) uses a static permittivity of 7.2 to 9.7 by axis.", "The remaining notes are on the crystal's structure and ground state.", "r²SCAN puts Cu's and Ag's filled d levels too high, so such a compound's gap is typically 0.8 to 1.5 eV too narrow, and can close."], "caution": "Some of these results are doubtful; see the notes after them.", "structure": {"cell": {"a": 5.113, "c": 8.162}, "sites": [["Ag", "2a", 0, 0, 0], ["Zn", "2b", 0, 0, 0.5], ["V", "2c", 0, 0.5, 0.25], ["O", "8g", 0.1582, 0.2746, 0.3704]], "relaxed_in": "r²SCAN", "starting_structure": "a calculated one from the Alexandria database"}, "values": {"host_band_gap_eV": 3.77, "stable_charges": [0, -1, -2, -3], "further_charges_may_be_stable": true, "transition_levels": [{"charges": "0/-1", "above_valence_band_eV": 1.66, "below_conduction_band_eV": 2.1}, {"charges": "-1/-2", "above_valence_band_eV": 2.29, "below_conduction_band_eV": 1.47}, {"charges": "-2/-3", "above_valence_band_eV": 3.2, "below_conduction_band_eV": 0.57}], "formation_energy_with_fermi_level_at_valence_band_top_eV": {"0": 3.79, "-1": 5.45, "-2": 7.74, "-3": 10.94}, "formation_energy_with_fermi_level_in_mid_gap_eV": 3.57, "growth_for_these_energies": {"chemical_potentials_from_elements_at_0_K_eV": {"Zn": -2.58, "V": -7.32}, "in_equilibrium_with": ["the phases into which the crystal would decompose, in its place", "elemental Ag", "solid Ag₃VO₄ from the Materials Project", "solid Zn₃V₂O₈ from the Materials Project", "solid Zn₂V₂O₇ from the Materials Project"]}, "unpaired_electrons": {"0": 1, "-1": null, "-2": 1, "-3": 0}, "capture_of_a_carrier": {"charge_before": 0, "captures": "electron", "zero_phonon_line_eV": 2.1, "relaxation_energy_eV": 0.44, "mean_phonon_energy_meV": 54, "huang_rhys_factor": 8.2, "classical_barrier_to_nonradiative_capture_eV": 1.55, "emission_peak_if_radiative_eV": 1.66, "emission_width_at_300_K_eV": 0.41}}, "ground_state": {"method": "r²SCAN", "program": "our DFT code", "energy_above_hull_meV_per_atom": 19, "magnetic_order": "none"}, "notes_on_the_results": {"notes": ["Aligned by the mean electrostatic potential, HSE06's valence-band top lies 0.79 eV below r²SCAN's, and its conduction-band bottom 0.55 eV above r²SCAN's, whose gap is 2.43 eV with the supercell's settings. Unless it is said below, a deep level stays put while those edges move, so its depth changes by that edge's shift.", "At a charge of −3, it has 4 O at 1.95 Å, where V had 4 O at 1.72 Å. At a charge of −2, with one unpaired electron and 76% of the atoms' spin on two Ag and two O, it has 4 O at 1.87 to 2.02 Å, where V had 4 O at 1.72 Å, and 2 Ag atoms have moved 0.7 Å towards the defect's site. At a charge of −1, it has 4 O at 1.84 to 2.09 Å, where V had 4 O at 1.72 Å, and 2 Ag atoms have moved 0.7 to 0.9 Å off their sites. At a charge of 0, with one unpaired electron and 53% of the atoms' spin on one Ag and one O, it has 4 O at 1.86 to 2.06 Å, where V had 4 O at 1.72 Å, and 2 Ag atoms have moved 0.8 to 1.0 Å off their sites. At a charge of +1, with two unpaired electrons and 58% of the atoms' spin on two Ag and two O, it has 4 O at 1.85 to 2.11 Å, where V had 4 O at 1.72 Å, and 2 Ag atoms have moved 0.8 to 1.1 Å off their sites.", "By these energies the crystal can't form from O₂ at 1000 K and 1 bar (−1.10 eV for O), so, of the growths that its competing phases allow, the one that needs the least of that gas is taken, whether or not it is the best. These energies put the crystal 19 meV per atom above its competing phases of other formulas, which is within the functional's error, so it is taken as level with them, which narrows the chemical potentials' range or fixes them.", "At a charge of 0 the defect can capture an electron from the conduction-band bottom, which frees 2.10 eV. The atoms then move, by 2.9 amu^½ Å in mass-weighted distance, and give 0.44 eV to phonons, so the emission peaks at 1.66 eV. Of that relaxation, 0.26 eV is the correction for the cell's size, mostly for the ions' polarisation beyond it. The motion and its forces are only those within the cell. By the forces that set off that motion, the phonons' mean energy is 54 meV, and so the Huang–Rhys factor is 8.2. That makes the band 0.37 eV wide at half its height in the cold, and 0.41 eV at 300 K. The two states' parabolas cross 1.5 eV up, which is the classical barrier to capture without light. Any error in HSE06's gap passes into these energies. Stiff modes rule the phonons' mean energy, so the Huang–Rhys factor is a lower bound. The electron is taken from its band's edge, though by this method it first traps itself in this crystal, by 0.17 eV, which would lower the zero-phonon line by as much. In our tests in GaN, this method's emission peaks were 0.15 to 0.9 eV too low.", "The spin isn't settled, since with two unpaired electrons the charge of −1 lies only about 0.06 eV higher than with none.", "At a charge of +1, but for the move of the valence-band top to HSE06's, holes are bound hardly more deeply than in the perfect crystal, if at all, and may lie on the host. So that charge isn't counted. Whether a charge more positive than 0 is stable isn't known, since that turns on an energy that this method can't give.", "These numbers aren't settled, and are only for information. With the Fermi level at the valence-band top, the formation energy came out at 3.00 eV at a charge of +1. Counted from the valence-band top, the runs put the level (+1/0) at 0.79 eV.", "With the Fermi level less than 0.12 eV below the conduction-band bottom its energy is below zero, so it would form until it had pushed the Fermi level back.", "The size correction reaches 2.3 eV, so the energy at a charge of −3 is less sure. Each charge's spin was chosen at a k-point that splits degenerate levels, and in PBEsol unless another came close there, so a higher one may be the true one. This Zn has no valence electron left to give once the defect's charge is −3, so at −1 the further holes are on the host's atoms. Only the nearest neighbours are listed, so longer bonds may be left out. In such a compound of V, HSE06's gap may be too wide as well as too narrow, and the levels' depths err with it. The edges' error also passes into the formation energies of charged states, and of those with a shallow or localised carrier."], "on_the_method": {"known_error": "This sort of defect wasn't checked systematically, but donors' levels deeper than 0.1 eV were 0.4 eV from measured ones on average, and anion vacancies' 0.6 eV; formation energies were 0.5 eV off for Schottky and Frenkel pairs, nearly all in halides, and a like calculation of neutral oxygen vacancies was 0.8 eV off."}}, "run_times": {"this_property": ["Our DFT code, r²SCAN single point (7 atoms, 5×5×5 k-mesh): 8 s on 4 vCPUs (Intel Xeon).", "Our DFT code, HSE06 single point with band energies (7 atoms, 5×5×5 k-mesh, bands at 3 k-points): 27 s on 16 vCPUs (AMD EPYC).", "Our DFT code, r²SCAN single point with band energies (7 atoms, 6×6×6 k-mesh, bands at 4 k-points): 11 s on 4 vCPUs (Intel Xeon).", "Our DFT code, r²SCAN DFPT Γ-point phonons, permittivity and Born charges with their ground state (7 atoms, 128 k-points, further k-points of its own for the field's response): 17 s on 16 vCPUs (AMD EPYC).", "pydefect, finite-size charge corrections, 26 runs: 1 to 4 s each on 4 vCPUs, summing to 57 s.", "Its runs, timed or not, include those on the perfect crystal, and any on an element, but not those behind its hull of competing phases."]}}